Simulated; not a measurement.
{"material": "ZrAl₃ on ZnO(0001)", "family": "contacts to zinc oxide and gallium oxide", "design": {"semiconductor": "ZnO", "face": "(0001)", "contact": "ZrAl3"}, "name": "ZrAl₃ on ZnO(0001)", "semiconductor": "ZnO", "semiconductor_face": "(0001)", "contact": "ZrAl3", "contact_structure": "relaxed from COD 2100751", "contact_space_group": "I4/mmm", "spin": "none, so any magnetic order is left out", "terminating_element": null, "segregated_element": null, "method": "Periodic cells of alternating semiconductor and contact, each with two interfaces and its own orientation of the contact, which takes the strain. The learned potential PET-MAD chose each cell's endings and arrangement. Our DFT code then relaxed all but the semiconductor's middle in r²SCAN (PAW, 480 eV). A barrier joins r²SCAN's Fermi level to the bulk's HSE06 band edges through the electrostatic potential in that middle, with spin–orbit coupling in the valence edge. It is the named face's, and the interface energy is the mean of that face's and the opposite one's. The interface energy is against the bulk semiconductor and the strained contact, whose strain energy is the learned potential's, at the chemical potentials given, which are in the middle of any range that is left free, and against the pure element for any added atoms. That with no reservoir has each cell at the potentials that favour it least, of those that the two crystals allow. A relaxation has settled once its forces are under 0.12 eV/Å and the next step promises under 0.03 eV, or once they are under 0.35 eV/Å and two steps have gained under 0.03 eV.", "check_against_measurements": {"summary": "This method failed its comparison with measurements on such contacts. Against published electron barriers of 28 contacts on ZnO and β-Ga₂O₃, it was 0.57 eV off (root mean square), and 0.28 eV too low on average. The difference between two contacts was 0.75 eV off, which is worse than the 0.25 eV of predicting none, as it makes barriers vary with the metal far more than measured ones do. Compounds and interface energies are unchecked. That comparison came before the search was made to favour stoichiometric faces, and a rerun of most of its cases was still worse than predicting none. The calculated gaps of ZnO and β-Ga₂O₃ are only 2.50 and 4.19 eV, against a measured 3.35 (as quoted in Allen's thesis, University of Canterbury, 2008) and 4.88 (as quoted by Mock et al., Physical Review B 96, 245205, 2017), so hole barriers are probably too low. So these values are this method's, and aren't known to be a real contact's.", "properties": {}}, "notes": ["on this polar face the barrier is rough, as the potential's slope in the semiconductor's middle is followed in a straight line to the face", "every interface is clean and at 0 K; the search lets the outer 3 to 4 Å of each crystal mix, which for a reactive metal can take up most or all of the contact, as that may be only 11 Å thick", "the search is short and can miss the lowest arrangement, and the barriers have no image lowering or band bending", "the k-mesh is shifted to leave out the zone's centre, so states at a band's very edge aren't sampled; a negative barrier means that the Fermi level lies in the band, and its size is rough", "VASP supplied the band edges' small steps from the k-mesh to the true extrema, and the spin–orbit shift", "in choosing the cells, any more or less O than a stoichiometric face has was priced at whichever end of the semiconductor's range of chemical potentials favours it least", "the search could add or remove outer atoms, so the element that meets the contact needn't be the one that usually ends this face"], "caution": "Some of these results are doubtful; see the notes after them.", "electron_barrier_eV": 0.07, "hole_barrier_eV": 2.43, "hse06_band_gap_eV": 2.5, "interface_energy_J_per_m2": -3.31, "interface_energy_with_no_reservoir_J_per_m2": -0.75, "values_are": "means over the cells", "cells_without_a_result": 0, "barrier_standard_error_eV": 0.27, "barrier_standard_error_is": "from the 0.27 eV by which such a contact's cells usually scatter", "chemical_potentials_against_the_elements_eV": {"Zn": -1.64, "O": -1.64, "Zr": -1.06, "Al": -0.35}, "cells": [{"contact_face": "(001)", "contact_strains_percent": [-0.9, -4.6], "area_angstrom2": 45.4, "formula": "Al35O48Zn40Zr13", "electron_barrier_eV": 0.07, "hole_barrier_eV": 2.43, "interface_energy_J_per_m2": -3.31, "rough_electron_barrier_at_the_opposite_face_eV": -0.78, "depth_of_the_deepest_atom_whose_bonding_differs_from_the_bulks_angstrom": 5.5, "k_mesh": [6, 4, 1], "largest_force_eV_per_angstrom": 0.114, "relaxation_settled": true, "thickest_mixed_layer_angstrom": 3.1, "contact_atoms": 48, "contact_atoms_over_3.6_angstrom_from_the_semiconductors": 27, "structure_from_the_learned_potential": {"lattice_angstrom": [[0.0, 5.61, 0.0], [-8.097, -2.805, 0.0], [1.672, -1.095, 41.147]], "species": ["Al", "Al", "Zr", "Zr", "Zr", "Al", "O", "Al", "Al", "Al", "O", "Al", "Al", "O", "O", "O", "O", "O", "Zn", "Zn", "Zn", "Zn", "Zn", "O", "O", "O", "O", "O", "Zn", "Zn", "Zn", "Zn", "Zn", "O", "O", "O", "O", "O", "Zn", "Zn", "Zn", "Zn", "Zn", "O", "O", "O", "O", "O", "Zn", "Zn", "Zn", "Zn", "Zn", "O", "O", "O", "O", "O", "Zn", "Zn", "Zn", "Zn", "Zn", "O", "O", "O", "O", "O", "Zn", "Zn", "Zn", "Zn", "Zn", "O", "O", "O", "O", "O", "Zn", "Zn", "Zn", "Zn", "Zn", "Zn", "Zn", "Zn", "Zn", "O", "O", "Zn", "O", "O", "Zr", "Zr", "O", "O", "O", "Zr", "O", "O", "O", "Zr", "Al", "Al", "Al", "O", "Al", "Al", "Al", "Al", "Al", "Al", "Al", "Al", "Al", "Zr", "Zr", "Zr", "Al", "Al", "Al", "Al", "Al", "Al", "Zr", "Zr", "Zr", "Al", "Al", "Al", "Al", "Al", "Al", "Al", "Al", "Al"], "cartesian_positions_angstrom": [[-7.631, -1.719, -15.5], [-2.266, 3.901, -15.193], [-2.191, 1.099, -15.099], [-7.694, 1.07, -14.979], [-4.946, -1.583, -14.923], [-4.927, 1.202, -14.671], [-1.687, 0.935, -12.82], [-1.337, 2.79, -12.777], [-0.029, 0.012, -12.739], [-3.353, -0.091, -12.731], [-6.481, -1.882, -12.706], [-6.481, -0.044, -12.664], [-4.929, 2.768, -12.486], [-1.583, 2.853, -10.941], [-3.282, -0.031, -10.883], [-0.033, 5.583, -10.874], [-6.474, 0.048, -10.819], [-4.821, 2.782, -10.706], [-3.142, 1.84, -10.151], [-0.001, 1.856, -10.145], [-1.643, 4.678, -10.142], [-6.528, 1.887, -10.08], [-4.877, -0.912, -10.076], [-0.001, 1.87, -8.213], [-3.214, 1.862, -8.213], [-1.623, 4.676, -8.208], [-6.484, 1.874, -8.157], [-4.859, -0.932, -8.155], [-4.838, 2.791, -7.512], [-1.614, 2.81, -7.507], [-0.014, 0.006, -7.497], [-3.232, 0.003, -7.496], [-6.488, -0.003, -7.49], [-6.481, 0.001, -5.548], [-3.238, 0.003, -5.553], [-4.854, 2.804, -5.562], [-0.003, 0.004, -5.555], [-1.619, 2.808, -5.563], [-0.004, 1.872, -4.884], [-4.859, -0.938, -4.889], [-6.476, 1.874, -4.889], [-1.62, 4.674, -4.885], [-3.238, 1.872, -4.886], [0.0, 1.87, -2.929], [-4.858, -0.935, -2.929], [-6.478, 1.87, -2.929], [-1.619, 4.675, -2.929], [-3.239, 1.87, -2.929], [-6.478, 0.0, -2.296], [-3.239, 0.0, -2.296], [-4.858, 2.805, -2.296], [0.0, 0.0, -2.296], [-1.619, 2.805, -2.296], [-6.478, 0.0, -0.316], [-3.239, 0.0, -0.316], [-4.858, 2.805, -0.316], [0.0, 0.0, -0.316], [-1.619, 2.805, -0.316], [0.0, 1.87, 0.316], [-4.858, -0.935, 0.316], [-6.478, 1.87, 0.316], [-1.619, 4.675, 0.316], [-3.239, 1.87, 0.316], [0.0, 1.87, 2.296], [-4.858, -0.935, 2.296], [-6.478, 1.87, 2.296], [-1.619, 4.675, 2.296], [-3.239, 1.87, 2.296], [-6.478, 0.0, 2.929], [-3.239, 0.0, 2.929], [-4.858, 2.805, 2.929], [0.0, 0.0, 2.929], [-1.619, 2.805, 2.929], [-6.48, 0.002, 4.879], [-3.285, -0.029, 4.938], [-4.867, 2.817, 4.908], [0.048, 0.019, 5.008], [-1.624, 2.804, 4.905], [0.026, 1.908, 5.63], [-4.914, -0.957, 5.734], [-6.426, 1.818, 5.707], [-1.612, 4.701, 5.23], [-3.268, 1.88, 5.557], [-0.61, 2.716, 7.902], [-5.694, 3.233, 7.834], [-3.038, 1.484, 7.897], [-6.011, 0.203, 7.794], [-1.092, 4.242, 9.064], [-3.564, 0.131, 9.264], [-7.947, 3.08, 8.952], [-4.003, 2.843, 9.362], [-6.247, 0.491, 9.833], [-2.688, 4.219, 10.199], [-4.501, 1.324, 10.653], [-0.066, 1.178, 10.884], [-1.02, 3.758, 11.781], [-2.714, 0.231, 11.714], [-7.184, 0.013, 11.536], [-3.59, 2.939, 11.911], [-5.098, -0.501, 11.986], [-6.126, 2.068, 11.876], [-0.63, 0.12, 12.656], [-5.344, 3.408, 12.768], [-2.163, 2.926, 13.031], [-3.702, -0.042, 13.234], [-7.07, -1.447, 13.252], [-7.37, 1.442, 15.127], [-1.901, 4.376, 15.193], [-1.909, 1.454, 15.15], [-4.673, 1.439, 15.137], [-7.326, -1.388, 15.12], [-4.59, 4.188, 15.291], [-5.977, 0.038, 17.271], [-0.572, 5.635, 17.348], [-3.273, 2.837, 17.315], [-5.988, 2.836, 17.354], [-0.569, 2.83, 17.357], [-3.269, 0.04, 17.398], [-7.322, 1.436, 19.473], [-1.924, 1.442, 19.485], [-4.628, 4.236, 19.483], [-4.629, 1.439, 19.485], [-7.318, -1.37, 19.473], [-1.928, 4.238, 19.485], [-5.964, 2.834, 21.569], [-0.575, 2.836, 21.553], [-3.275, 0.04, 21.578], [-5.971, 0.029, 21.654], [-0.577, 5.642, 21.643], [-3.269, 2.844, 21.701], [-7.347, 1.382, 23.818], [-1.936, 1.443, 23.899], [-4.592, 4.279, 23.864], [-4.582, 1.385, 23.872], [-7.346, -1.368, 23.816], [-1.93, 4.272, 23.869]]}, "structure_relaxed_in_r2scan": {"lattice_angstrom": [[0.0, 5.61, 0.0], [-8.097, -2.805, 0.0], [1.65, -1.098, 41.108]], "species": ["Al", "Al", "Zr", "Zr", "Zr", "Al", "O", "Al", "Al", "Al", "O", "Al", "Al", "O", "O", "O", "O", "O", "Zn", "Zn", "Zn", "Zn", "Zn", "O", "O", "O", "O", "O", "Zn", "Zn", "Zn", "Zn", "Zn", "O", "O", "O", "O", "O", "Zn", "Zn", "Zn", "Zn", "Zn", "O", "O", "O", "O", "O", "Zn", "Zn", "Zn", "Zn", "Zn", "O", "O", "O", "O", "O", "Zn", "Zn", "Zn", "Zn", "Zn", "O", "O", "O", "O", "O", "Zn", "Zn", "Zn", "Zn", "Zn", "O", "O", "O", "O", "O", "Zn", "Zn", "Zn", "Zn", "Zn", "Zn", "Zn", "Zn", "Zn", "O", "O", "Zn", "O", "O", "Zr", "Zr", "O", "O", "O", "Zr", "O", "O", "O", "Zr", "Al", "Al", "Al", "O", "Al", "Al", "Al", "Al", "Al", "Al", "Al", "Al", "Al", "Zr", "Zr", "Zr", "Al", "Al", "Al", "Al", "Al", "Al", "Zr", "Zr", "Zr", "Al", "Al", "Al", "Al", "Al", "Al", "Al", "Al", "Al"], "cartesian_positions_angstrom": [[-7.594, -1.726, -15.442], [-2.258, 3.909, -15.166], [-2.173, 1.095, -15.091], [-7.688, 1.055, -14.949], [-4.903, -1.562, -14.904], [-4.917, 1.218, -14.622], [-1.698, 0.941, -12.821], [-1.298, 2.777, -12.823], [-0.044, 0.009, -12.746], [-3.391, -0.052, -12.717], [-6.508, -1.876, -12.703], [-6.44, -0.048, -12.664], [-4.966, 2.764, -12.482], [-1.586, 2.856, -10.993], [-3.27, -0.031, -10.872], [-0.046, 5.585, -10.88], [-6.488, 0.034, -10.818], [-4.838, 2.775, -10.697], [-3.148, 1.85, -10.168], [-0.011, 1.853, -10.152], [-1.644, 4.666, -10.149], [-6.54, 1.877, -10.084], [-4.874, -0.912, -10.091], [-0.006, 1.868, -8.219], [-3.212, 1.864, -8.225], [-1.624, 4.67, -8.213], [-6.49, 1.872, -8.159], [-4.862, -0.929, -8.164], [-4.839, 2.793, -7.525], [-1.616, 2.808, -7.509], [-0.017, 0.006, -7.502], [-3.232, 0.005, -7.508], [-6.49, -0.005, -7.496], [-6.482, -0.001, -5.546], [-3.238, 0.001, -5.555], [-4.855, 2.802, -5.565], [-0.005, 0.002, -5.552], [-1.62, 2.806, -5.559], [-0.004, 1.871, -4.891], [-4.858, -0.939, -4.899], [-6.476, 1.873, -4.898], [-1.622, 4.674, -4.893], [-3.24, 1.87, -4.895], [0.0, 1.87, -2.929], [-4.858, -0.935, -2.929], [-6.478, 1.87, -2.929], [-1.619, 4.675, -2.929], [-3.239, 1.87, -2.929], [-6.478, 0.0, -2.296], [-3.239, 0.0, -2.296], [-4.858, 2.805, -2.296], [0.0, 0.0, -2.296], [-1.619, 2.805, -2.296], [-6.478, 0.0, -0.316], [-3.239, 0.0, -0.316], [-4.858, 2.805, -0.316], [0.0, 0.0, -0.316], [-1.619, 2.805, -0.316], [0.0, 1.87, 0.316], [-4.858, -0.935, 0.316], [-6.478, 1.87, 0.316], [-1.619, 4.675, 0.316], [-3.239, 1.87, 0.316], [0.0, 1.87, 2.296], [-4.858, -0.935, 2.296], [-6.478, 1.87, 2.296], [-1.619, 4.675, 2.296], [-3.239, 1.87, 2.296], [-6.478, 0.0, 2.929], [-3.239, 0.0, 2.929], [-4.858, 2.805, 2.929], [0.0, 0.0, 2.929], [-1.619, 2.805, 2.929], [-6.467, 0.012, 4.864], [-3.28, -0.044, 4.933], [-4.851, 2.813, 4.885], [0.046, 0.025, 4.996], [-1.62, 2.8, 4.89], [0.05, 1.924, 5.626], [-4.92, -0.975, 5.742], [-6.401, 1.818, 5.709], [-1.606, 4.696, 5.239], [-3.259, 1.873, 5.57], [-0.619, 2.763, 7.856], [-5.715, 3.234, 7.838], [-3.093, 1.52, 7.916], [-6.039, 0.197, 7.822], [-1.103, 4.279, 9.013], [-3.594, 0.147, 9.27], [-7.818, 3.014, 9.108], [-3.944, 2.839, 9.39], [-6.277, 0.511, 9.859], [-2.677, 4.262, 10.187], [-4.496, 1.35, 10.691], [-0.081, 1.185, 10.935], [-1.017, 3.806, 11.744], [-2.74, 0.272, 11.74], [-7.181, 0.02, 11.572], [-3.583, 2.971, 11.961], [-5.112, -0.49, 12.009], [-6.107, 2.098, 11.886], [-0.629, 0.126, 12.707], [-5.333, 3.432, 12.791], [-2.1, 2.918, 12.986], [-3.693, -0.068, 13.256], [-7.053, -1.462, 13.305], [-7.381, 1.422, 15.129], [-1.935, 4.339, 15.185], [-1.936, 1.437, 15.144], [-4.669, 1.418, 15.154], [-7.331, -1.369, 15.144], [-4.589, 4.174, 15.306], [-5.983, 0.03, 17.24], [-0.574, 5.624, 17.275], [-3.264, 2.807, 17.259], [-5.981, 2.832, 17.406], [-0.572, 2.82, 17.418], [-3.275, 0.01, 17.437], [-7.322, 1.423, 19.474], [-1.927, 1.426, 19.486], [-4.627, 4.23, 19.488], [-4.63, 1.422, 19.486], [-7.321, -1.374, 19.481], [-1.923, 4.23, 19.487], [-5.97, 2.833, 21.536], [-0.581, 2.834, 21.538], [-3.274, 0.028, 21.559], [-5.976, 0.025, 21.671], [-0.575, 5.637, 21.68], [-3.272, 2.832, 21.718], [-7.344, 1.378, 23.794], [-1.938, 1.443, 23.874], [-4.601, 4.268, 23.839], [-4.586, 1.388, 23.852], [-7.353, -1.374, 23.8], [-1.931, 4.262, 23.852]]}}], "notes_on_the_results": {"notes": ["in cell 1 one or more of the contact's atoms have at least four O neighbours, as in their oxide, which the mixed layer's thickness can miss; the barrier is that of this reacted interface", "in cell 1 the two interfaces together hold much more O than the semiconductor's formula gives, as the search could add and remove atoms; a real contact with less O to draw on could have another barrier", "at electron barriers under 0.37 eV the Fermi level is inside r²SCAN's own conduction band, whose electrons may hold the barrier up", "in its cell the two crystals have mixed, so the interface isn't abrupt: the barrier there is that of the mixed layer found, and not of the contact's own crystal and face, and the interface energy includes the heat of that reaction, as far as this thin cell and short search let it go", "the search could add or remove atoms at the chemical potentials given, as if from a reservoir, and the interface energy includes what that gained; had the two crystals been their only source, with pure elements left over, the same cells would give −0.75 J/m², or less if those elements reacted in turn"]}, "run_times": ["structure search with the learned potential PET-MAD (136 atoms): 598 s on 16 vCPUs (Intel Xeon).", "r²SCAN relaxation in our DFT code (136 atoms): 86 s on 16 vCPUs (AMD EPYC).", "r²SCAN single point in our DFT code (136 atoms): 934 s on 16 vCPUs (Intel Xeon)."]}